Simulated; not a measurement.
{"formula": "Sr3SnAs4", "space_group": "Pnma", "property": "point defect", "of": {"defect": "interstitial H"}, "method": {"name": "r²SCAN+rVV10 supercell at one k-point, searched from several starting structures in PBEsol, corrected for its size, and set against HSE06's band edges", "program": "VASP 6.6.1, with our DFT code for the band edges and the permittivity, and pydefect 0.10.1 for the correction", "known_error": "Hydrogen's levels were 0.07 eV from measured ones on average in eight semiconductors; formation energies were 0.5 eV off for Schottky and Frenkel pairs, nearly all in halides, and a like calculation of neutral oxygen vacancies was 0.8 eV off."}, "notes": ["Charges from +1 to −1 were calculated, in a supercell of 64 atoms whose images lie 13.1 Å apart. There, at one mean-value k-point, away from Γ, VASP relaxed twelve defect structures with PBEsol, and then, with r²SCAN+rVV10, the best at each charge that the defect held. A relaxation stops, often at its first step in the second functional, once it is predicted to gain under 4 meV more in the first or 8 meV in the second, and that gain is counted. One that runs out of steps may have up to 50 meV left. The size correction (after Kumagai and Oba) uses a static permittivity of 19 to 29 by axis.", "H₂ is taken as no richer than at 1000 K and 1 bar, and all else is at 0 K.", "Only its likeliest places were calculated, so a lower one may have been missed. Only the nearest neighbours are listed, so longer bonds may be left out."], "caution": "Some of these results are doubtful; see the notes after them.", "values": {"host_band_gap_eV": 1.15, "stable_charges": [1, -1], "transition_levels": [{"charges": "+1/-1", "above_valence_band_eV": 0.48, "below_conduction_band_eV": 0.67}], "formation_energy_with_fermi_level_at_valence_band_top_eV": {"+1": 0.85, "-1": 1.8}, "formation_energy_with_fermi_level_in_mid_gap_eV": 1.23, "growth_for_these_energies": {"favours_the_defect": "most", "chemical_potentials_from_elements_at_0_K_eV": {"H": -0.71}, "in_equilibrium_with": ["H₂ gas at 1000 K and 1 bar"]}}, "structure": {"cell": {"a": 8.546, "b": 10.811, "c": 9.982}, "sites": [["Sr", "4c", 0.156, 0.25, 0.0903], ["Sr", "8d", 0.0514, 0.5536, 0.3102], ["Sn", "4c", 0.265, 0.25, 0.5425], ["As", "4c", 0.0205, 0.25, 0.3897], ["As", "4c", 0.1849, 0.25, 0.7879], ["As", "8d", 0.1304, 0.5327, 0.9603]], "relaxed_in": "r²SCAN+rVV10", "starting_structure": "a calculated one from the Alexandria database"}, "ground_state": {"method": "r²SCAN+rVV10", "program": "our DFT code", "energy_above_hull_meV_per_atom": 83, "magnetic_order": "none"}, "notes_on_the_results": {"notes": ["Aligned by the mean electrostatic potential, HSE06's valence-band top lies 0.16 eV below r²SCAN+rVV10's, and its conduction-band bottom 0.10 eV above r²SCAN+rVV10's, whose gap is 0.89 eV with the supercell's settings. These values leave out spin–orbit coupling, which hardly changes the ground state's gap. Unless it is said below, a deep level stays put while those edges move, so its depth changes by that edge's shift.", "The level (+1/−1) takes more than one electron at once (negative U), and there the charge 0 lies 0.37 eV higher with its hole self-trapped (and its self-interaction taken out).", "At a charge of +1, it has 1 As at 1.51 Å. At a charge of −1, it has 3 Sr at 2.27 to 2.45 Å.", "These further numbers aren't settled. The distortion that traps the hole costs 0.28 eV, so that its light would peak at 0.75 eV.", "With the Fermi level at the valence-band top, the formation energy is 1.69 eV at a charge of 0. By these runs that charge is never stable.", "The remaining notes are on the crystal's structure and ground state.", "At its size, the gap in r²SCAN+rVV10 is typically 20 to 40% too narrow, by our tests, and can be under half the real one."]}, "run_times": {"this_property": ["Our DFT code, r²SCAN single point, 2 runs (32 atoms): 9 s (54 k-points) and 12 s (3×3×3 k-mesh) on 16 vCPUs (AMD EPYC).", "Our DFT code, r²SCAN single point with band energies, 4 runs (32 atoms, 36 k-points): from 17 s (bands at 4 k-points) to 43 s (bands at 22 k-points) on 16 vCPUs, summing to 2.0 min.", "Our DFT code, HSE06 single point with band energies (32 atoms, 8 k-points, bands at 5 k-points): 3.9 min on 32 vCPUs (AMD EPYC).", "Our DFT code, r²SCAN DFPT Γ-point phonons, permittivity and Born charges with their ground state (32 atoms, 36 k-points, 288-point k-mesh for the density and further k-points of its own for the field's response): 19 min on 32 vCPUs (Intel Xeon).", "pydefect, finite-size charge corrections, 24 runs: 1 to 4 s each on 4 vCPUs, summing to 45 s.", "Its runs, timed or not, include those on the perfect crystal, and any on an element, but not those behind its hull of competing phases."]}}